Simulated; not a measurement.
{"formula": "InF3", "space_group": "Pm-3m", "property": "relaxed structure and formation energy", "method": {"name": "r²SCAN", "program": "dft", "known_error": "On oxides and halides in our tests, it missed measured formation enthalpies by 0.07 eV per atom and volumes by 1% on average. Its competing phases and elements may have used any of our builds. Put on one zero, their energies agreed within 0.13 meV per atom in nine of ten, but about one magnetic run in fifty ended in another state."}, "notes": ["The hull is built from a list of measured and predicted phases of these elements, in the same method. Most of those were relaxed by a learned potential and then loosely by DFT, which in a few left the potential's cell as it was.", "The formation energy is relative to tetragonal In and F₂ molecules.", "The gap of a halide in r²SCAN is typically 25 to 35% too narrow, by our tests."], "structure": {"cell": {"a": 4.136}, "sites": [["In", "1a", 0, 0, 0], ["F", "3d", 0.5, 0, 0]], "relaxed_in": "r²SCAN", "before_relaxation": {"source": "a calculated one from the Open Quantum Materials Database", "space_group": "R-3m", "cell": {"a": 5.697, "c": 7.144}, "sites": [["In", "3a", 0, 0, 0], ["F", "9d", 0.5, 0, 0.5]]}}, "values": {"formation_energy_eV_per_atom": -2.786, "energy_above_hull_meV_per_atom": 18, "cohesive_energy_eV_per_atom": 4.05, "band_gap_eV": 4.92, "gap_is_direct": false, "least_direct_gap_eV": 5.44, "density_g_per_cm3": 4.03, "volume_Å3_per_atom": 17.69, "magnetic_order": "none", "dimensions_of_bonding": 3, "is_polar": false, "nearest_neighbours_Å": {"In–F": 2.07}, "neighbours": {"In": "6 F at 2.07 Å [InF₆ octahedron]", "F": "2 In at 2.07 Å (180° apart)"}, "lowest_mixture_of_other_formulas": [{"formula": "InF2", "space_group": "C2/c", "share_of_atoms": 0.75, "formation_energy_eV_per_atom": -2.498, "structure_is_from": "Alexandria"}, {"formula": "F2", "space_group": "C2/c", "share_of_atoms": 0.25, "formation_energy_eV_per_atom": -0.048, "structure_is_from": "the Materials Project"}], "energy_above_that_mixture_meV_per_atom": -901}, "measured": ["Measured on InF3 (R-3c): band gap 8.2 eV.", "Measured on InF3 (R-3c): cohesive energy 4.31 eV per atom (heats of formation).", "Measured on InF3 (hexagonal, R-3c): density 4.39 g/cm³ (298 K).", "Measured on InF3 (R-3c): formation enthalpy -1189 kJ/mol.", "Measured on InF3 (R-3c): formation enthalpy -1189.9 kJ/mol (298 K).", "Measured on InF3 (R-3c): volume 15.19 Å³/atom (diffraction)."], "notes_on_the_results": {"notes": ["DFT reaches this structure both by itself and after a learned potential has taken the relaxation's first steps. No distortion of lower symmetry was looked for, except any that an order of spins or orbitals brings, so the crystal may be unstable against one.", "The crystal's relaxation began in space group R-3m with 4 atoms in the primitive cell, and ended within 0.03 Å of the higher symmetry of space group Pm-3m.", "Through its 6 F, In shares corners with 6 In (In–F–In 180°).", "The crystal lies 18 meV per atom above another structure of this formula, a measured one (COD 1535574) in space group R-3c. That structure has a formation energy of −2.804 eV per atom and 14.6 Å³ per atom, and is listed with 8 atoms in its primitive cell. On its own mesh of k-points, that structure's gap is 5.1 eV in r²SCAN.", "No moments survive from a start with parallel spins.", "The band gap is indirect, from R to Γ. The least direct gap lies at Γ."]}, "run_times": {"relaxation_and_ground_state": ["The learned potential PET-MAD, first guess at the structure, which DFT may not use (4 atoms): 18 s on 4 vCPUs (AMD EPYC).", "r²SCAN single point, 3 runs (4 atoms): from 4 s (9×9×9 k-mesh) to 6 s (128 k-points, spin-polarised) on 4 vCPUs (AMD EPYC), summing to 16 s.", "r²SCAN relaxation, 2 runs (4 atoms): 6 s (128 k-points, 5 steps) and 6 s (108 k-points, 4 steps) on 4 vCPUs (AMD EPYC).", "r²SCAN single point with band energies, 2 runs (4 atoms, 128 k-points): 3 s (bands at 4 k-points) and 5 s (bands at 49 k-points) on 4 vCPUs (AMD EPYC).", "Together these used 3.6 vCPU-minutes."]}}